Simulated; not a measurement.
{"formula": "InS", "space_group": "R3m", "property": "band gap under pressure", "method": {"name": "r²SCAN, from cells of slightly less and more volume with the shape and atoms relaxed, at 0 K", "program": "dft", "known_error": "In our tests of r²SCAN on nine mostly stiff crystals without moments, the gap's dE/d ln V was on average 1.0 eV from the measured one and its dE/dP 7 meV per GPa, though a soft crystal's error per GPa can be many times that."}, "caution": "The crystal's structure or ground state is in some doubt; see the notes after the results.", "values": {"gap_slope_with_pressure_meV_per_GPa": null, "gap_slope_with_log_volume_eV": 6.43, "least_direct_gap_slope_with_log_volume_eV": 4.8, "hydrostatic_bulk_modulus_GPa": null}, "structure": {"cell": {"a": 3.824, "c": 22.914}, "sites": [["In", "3a", 0, 0, 0], ["In", "3a", 0, 0, 0.1778], ["S", "3a", 0, 0, 0.3916], ["S", "3a", 0, 0, 0.5964]], "relaxed_in": "r²SCAN", "starting_structure": "a calculated one from the Alexandria database"}, "ground_state": {"method": "r²SCAN", "program": "dft", "energy_above_hull_meV_per_atom": 98, "band_gap_eV": 0.85, "magnetic_order": "none"}, "notes_on_the_results": {"notes": ["With 2% less and more volume (steps of 0.02 in ln V), and the shape and atoms relaxed, the pressure changes by +0.42 and −0.32 GPa, which is a bulk modulus of 18.4 GPa. Each 1% of volume changes a by 0.10% and c by 0.81%. Since layers, chains and molecules are too easily squeezed without dispersion forces, that modulus can't be trusted, and nor can a slope per GPa, so neither counts as a result.", "The r²SCAN gap changes by −127 meV when squeezed and by +131 meV when stretched, so dE/d ln V is 6.43 eV and dE/dP is −349.5 meV per GPa.", "The least direct gap changes by −100 meV when squeezed and by +92 meV when stretched, so its dE/d ln V is 4.80 eV and its dE/dP is −260.8 meV per GPa.", "The remaining notes are on the crystal's structure and ground state.", "The crystal lies 98 meV per atom above another structure of this formula, one built by analogy with a form of InSe, in space group P6_3/mmc.", "Another structure of this formula, a measured one (COD 1540925) in space group Pnnm, lies 94 meV per atom below the crystal.", "At its size, the gap in r²SCAN is typically 20 to 40% too narrow, by our tests, and can be under half the real one."]}, "run_times": {"this_property": ["r²SCAN relaxation in a fixed cell, 7 runs (4 atoms, 400 k-points): from 8 s (1 step) to 16 s (5 steps) on 4 vCPUs (AMD EPYC), summing to 90 s.", "r²SCAN single point with band energies, 3 runs (4 atoms, bands at 48 k-points): from 5 s to 8 s (both of those: 256 k-points) on 4 vCPUs (AMD EPYC), summing to 19 s.", "Together these used 7.3 vCPU-minutes."]}}